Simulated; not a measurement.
{"material": "amorphous Ba₀.₅Si₀.₅O₁.₂₉N₀.₁₄ on GaN", "family": "amorphous insulators on GaN and silicon carbide", "design": {"channel": "GaN", "host": "Ba", "guest": "Si", "share": 0.5, "nitrogen": 0.1}, "what": "one periodic stack of amorphous Ba₀.₅Si₀.₅O₁.₂₉N₀.₁₄ and GaN(0001), with two interfaces", "formula": "Ba23Ga120H18N128O66Si23", "method": "Quenched from the melt with the learned potential PET-MAD, and partly relaxed in r²SCAN with the channel's inner planes held. The barriers use this stack's line-up, HSE06 edges for the channel, and dielectric-dependent PBE0 edges for the vibrating glass. The channel is two mirrored halves, whose backs are capped with hydrogen and face each other across a gap.", "check_against_measurements": {"summary": "Barriers for holes were compared with 18 photoemission values from three groups, mostly of simple oxides on GaN. A change of insulator within one group's values was 0.63 eV off, against 1.03 eV for predicting no change, but among the metal oxides alone it was hardly better than predicting no change. Barriers for electrons failed the same check (1.6 eV off, no better than no change), and oxynitrides, the interface's own dipole and the other properties are unchecked.", "properties": {"barrier for holes": {"bar": "missed, with an error in a change of 0.63 eV, where 0.5 was allowed and predicting no change gives 1.03", "least_change_taken_as_resolved": "0.65 eV"}}, "failed": {"barrier for electrons": "an error in a change of 1.63 eV, against a bar of 0.50 and 1.60 for predicting no change"}}, "known_limit": "Against 12 measured cases on GaN and SiC, ten of this method's conduction edges were within about 0.8 eV, as often high as low. MgO's was about 3 eV too low, and that of an oxide of Al and Ti 1.5 eV too high. So a change in the barrier for electrons between insulators was no better than predicting none.", "caveats": ["By our own rule, a cell is partly crystallised if its cations' strongest Bragg peak is over half a perfect crystal's. Glassy ones have 0.15 to 0.4 of it, and some lie between.", "The hybrid's gaps of these glasses can miss those of real films by about 2 eV either way. Silica's is 9.9 eV against a measured 8.9 (Afanas'ev and Stesmans, 2000), and MgO's barriers on GaN are 2.3 eV for holes and 0.1 for electrons, against a measured 1.2 and 2.8 (Supardan and colleagues, 2019)."], "against_photoemission": "This very pair wasn't compared. In the check's SiO₂ on GaN, the barrier for holes is within 0.1 eV of the median of 2 series of measurements (whose values span 1.2 eV). Nitrogen moves the valence edge, and this design may miss by another amount.", "quench_ps": 13.8, "partly_crystallised": false, "strongest_bragg_peak_of_the_cations": 0.196, "barriers_ev": {"electrons": 2.884, "holes": -0.09}, "r2scan_gap_at_one_k_point_ev": 0.138, "largest_force_left_ev_angstrom": 0.126, "structure_from_learned_potential": {"lattice_angstrom": [[9.567, 5.524, 0.0], [-9.567, 5.524, 0.0], [0.0, 0.0, 50.077]], "sites_fractional": [["Ga", 0.0039, 0.5021, 0.5526], ["Ga", 0.1664, 0.8423, 0.5606], ["Ga", 0.9877, 0.9931, 0.5629], ["Ga", 0.1664, 0.3344, 0.5593], ["Ga", 0.3342, 0.6692, 0.5599], ["Ga", 0.3325, 0.1704, 0.5595], ["Ga", 0.5045, 0.5065, 0.5615], ["Ga", 0.6646, 0.8411, 0.5595], ["Ga", 0.4964, 0.0056, 0.5597], ["Ga", 0.6678, 0.3501, 0.5582], ["Ga", 0.8267, 0.6618, 0.5571], ["Ga", 0.8284, 0.1695, 0.5644], ["N", 0.1685, 0.6739, 0.5482], ["N", 0.331, 0.0038, 0.5461], ["N", 0.1592, 0.1619, 0.5491], ["N", 0.3334, 0.5025, 0.5469], ["N", 0.4962, 0.8381, 0.5476], ["N", 0.4967, 0.3382, 0.547], ["N", 0.6639, 0.6746, 0.5467], ["N", 0.8323, 0.0078, 0.5479], ["N", 0.6652, 0.1763, 0.5491], ["N", 0.8397, 0.5021, 0.5446], ["N", 0.9953, 0.8317, 0.5474], ["N", 0.998, 0.3321, 0.5477], ["Ga", 0.1692, 0.67, 0.5078], ["Ga", 0.3335, 0.0007, 0.508], ["Ga", 0.1651, 0.1649, 0.5091], ["Ga", 0.334, 0.5003, 0.5084], ["Ga", 0.5, 0.8341, 0.5084], ["Ga", 0.4989, 0.334, 0.5081], ["Ga", 0.665, 0.6676, 0.5081], ["Ga", 0.8339, 0.0013, 0.5091], ["Ga", 0.6673, 0.1677, 0.5092], ["Ga", 0.8329, 0.5, 0.5061], ["Ga", 0.0, 0.8342, 0.5085], ["Ga", 0.9991, 0.3302, 0.508], ["N", 0.0, 0.5, 0.4956], ["N", 0.1667, 0.8333, 0.4956], ["N", 0.0, 0.0, 0.4956], ["N", 0.1667, 0.3333, 0.4956], ["N", 0.3333, 0.6667, 0.4956], ["N", 0.3333, 0.1667, 0.4956], ["N", 0.5, 0.5, 0.4956], ["N", 0.6667, 0.8333, 0.4956], ["N", 0.5, 0.0, 0.4956], ["N", 0.6667, 0.3333, 0.4956], ["N", 0.8333, 0.6667, 0.4956], ["N", 0.8333, 0.1667, 0.4956], ["Ga", 0.0, 0.5, 0.4566], ["Ga", 0.1667, 0.8333, 0.4566], ["Ga", 0.0, 0.0, 0.4566], ["Ga", 0.1667, 0.3333, 0.4566], ["Ga", 0.3333, 0.6667, 0.4566], ["Ga", 0.3333, 0.1667, 0.4566], ["Ga", 0.5, 0.5, 0.4566], ["Ga", 0.6667, 0.8333, 0.4566], ["Ga", 0.5, 0.0, 0.4566], ["Ga", 0.6667, 0.3333, 0.4566], ["Ga", 0.8333, 0.6667, 0.4566], ["Ga", 0.8333, 0.1667, 0.4566], ["N", 0.1667, 0.6667, 0.4438], ["N", 0.3333, 1.0, 0.4438], ["N", 0.1667, 0.1667, 0.4438], ["N", 0.3333, 0.5, 0.4438], ["N", 0.5, 0.8333, 0.4438], ["N", 0.5, 0.3333, 0.4438], ["N", 0.6667, 0.6667, 0.4438], ["N", 0.8333, 1.0, 0.4438], ["N", 0.6667, 0.1667, 0.4438], ["N", 0.8333, 0.5, 0.4438], ["N", 0.0, 0.8333, 0.4438], ["N", 1.0, 0.3333, 0.4438], ["Ga", 0.1667, 0.6667, 0.4047], ["Ga", 0.3333, 1.0, 0.4047], ["Ga", 0.1667, 0.1667, 0.4047], ["Ga", 0.3333, 0.5, 0.4047], ["Ga", 0.5, 0.8333, 0.4047], ["Ga", 0.5, 0.3333, 0.4047], ["Ga", 0.6667, 0.6667, 0.4047], ["Ga", 0.8333, 1.0, 0.4047], ["Ga", 0.6667, 0.1667, 0.4047], ["Ga", 0.8333, 0.5, 0.4047], ["Ga", 0.0, 0.8333, 0.4047], ["Ga", 1.0, 0.3333, 0.4047], ["N", 0.0, 0.5, 0.3919], ["N", 0.1667, 0.8333, 0.3919], ["N", 0.0, 0.0, 0.3919], ["N", 0.1667, 0.3333, 0.3919], ["N", 0.3333, 0.6667, 0.3919], ["N", 0.3333, 0.1667, 0.3919], ["N", 0.5, 0.5, 0.3919], ["N", 0.6667, 0.8333, 0.3919], ["N", 0.5, 0.0, 0.3919], ["N", 0.6667, 0.3333, 0.3919], ["N", 0.8333, 0.6667, 0.3919], ["N", 0.8333, 0.1667, 0.3919], ["Ga", 0.0, 0.5, 0.3528], ["Ga", 0.1667, 0.8333, 0.3528], ["Ga", 0.0, 0.0, 0.3528], ["Ga", 0.1667, 0.3333, 0.3528], ["Ga", 0.3333, 0.6667, 0.3528], ["Ga", 0.3333, 0.1667, 0.3528], ["Ga", 0.5, 0.5, 0.3528], ["Ga", 0.6667, 0.8333, 0.3528], ["Ga", 0.5, 0.0, 0.3528], ["Ga", 0.6667, 0.3333, 0.3528], ["Ga", 0.8333, 0.6667, 0.3528], ["Ga", 0.8333, 0.1667, 0.3528], ["N", 0.1667, 0.6667, 0.3401], ["N", 0.3333, 1.0, 0.3401], ["N", 0.1667, 0.1667, 0.3401], ["N", 0.3333, 0.5, 0.3401], ["N", 0.5, 0.8333, 0.3401], ["N", 0.5, 0.3333, 0.3401], ["N", 0.6667, 0.6667, 0.3401], ["N", 0.8333, 1.0, 0.3401], ["N", 0.6667, 0.1667, 0.3401], ["N", 0.8333, 0.5, 0.3401], ["N", 0.0, 0.8333, 0.3401], ["N", 1.0, 0.3333, 0.3401], ["H", 0.3333, 1.0, 0.3197], ["H", 0.1667, 0.1667, 0.3197], ["H", 0.3333, 0.5, 0.3197], ["H", 0.5, 0.8333, 0.3197], ["H", 0.6667, 0.6667, 0.3197], ["H", 0.6667, 0.1667, 0.3197], ["H", 0.8333, 0.5, 0.3197], ["H", 0.0, 0.8333, 0.3197], ["H", 1.0, 0.3333, 0.3197], ["Ga", 0.0023, 0.5028, 0.9993], ["Ga", 0.1653, 0.8318, 0.9983], ["Ga", 0.008, 0.0003, 0.999], ["Ga", 0.1619, 0.331, 0.9993], ["Ga", 0.3294, 0.6669, 0.0009], ["Ga", 0.3366, 0.1741, 0.9985], ["Ga", 0.4936, 0.498, 0.0014], ["Ga", 0.6725, 0.8347, 0.0071], ["Ga", 0.5019, 0.0022, 0.0064], ["Ga", 0.6736, 0.3349, 0.9976], ["Ga", 0.8385, 0.6693, 0.9995], ["Ga", 0.8407, 0.1661, 0.9977], ["N", 0.1667, 0.6698, 0.014], ["N", 0.334, 0.0025, 0.0111], ["N", 0.1698, 0.1671, 0.0135], ["N", 0.3282, 0.501, 0.0135], ["N", 0.503, 0.8338, 0.0129], ["N", 0.5064, 0.3358, 0.0125], ["N", 0.6662, 0.6641, 0.0123], ["N", 0.8389, 0.0007, 0.013], ["N", 0.6726, 0.1654, 0.012], ["N", 0.8358, 0.5027, 0.0123], ["N", 0.0026, 0.8341, 0.0134], ["N", 0.9977, 0.3338, 0.0125], ["Ga", 0.1655, 0.6668, 0.052], ["Ga", 0.3304, 0.0002, 0.0518], ["Ga", 0.1672, 0.1669, 0.0517], ["Ga", 0.3315, 0.4992, 0.0521], ["Ga", 0.4987, 0.8318, 0.0534], ["Ga", 0.5011, 0.3328, 0.0514], ["Ga", 0.6671, 0.6641, 0.0525], ["Ga", 0.837, 0.0029, 0.0524], ["Ga", 0.6702, 0.1693, 0.0519], ["Ga", 0.8342, 0.5005, 0.0512], ["Ga", 0.0005, 0.8337, 0.0517], ["Ga", 0.0005, 0.3341, 0.0513], ["N", 0.0, 0.5, 0.0646], ["N", 0.1667, 0.8333, 0.0646], ["N", 0.0, 0.0, 0.0646], ["N", 0.1667, 0.3333, 0.0646], ["N", 0.3333, 0.6667, 0.0646], ["N", 0.3333, 0.1667, 0.0646], ["N", 0.5, 0.5, 0.0646], ["N", 0.6667, 0.8333, 0.0646], ["N", 0.5, 0.0, 0.0646], ["N", 0.6667, 0.3333, 0.0646], ["N", 0.8333, 0.6667, 0.0646], ["N", 0.8333, 0.1667, 0.0646], ["Ga", 0.0, 0.5, 0.1037], ["Ga", 0.1667, 0.8333, 0.1037], ["Ga", 0.0, 0.0, 0.1037], ["Ga", 0.1667, 0.3333, 0.1037], ["Ga", 0.3333, 0.6667, 0.1037], ["Ga", 0.3333, 0.1667, 0.1037], ["Ga", 0.5, 0.5, 0.1037], ["Ga", 0.6667, 0.8333, 0.1037], ["Ga", 0.5, 0.0, 0.1037], ["Ga", 0.6667, 0.3333, 0.1037], ["Ga", 0.8333, 0.6667, 0.1037], ["Ga", 0.8333, 0.1667, 0.1037], ["N", 0.1667, 0.6667, 0.1165], ["N", 0.3333, 1.0, 0.1165], ["N", 0.1667, 0.1667, 0.1165], ["N", 0.3333, 0.5, 0.1165], ["N", 0.5, 0.8333, 0.1165], ["N", 0.5, 0.3333, 0.1165], ["N", 0.6667, 0.6667, 0.1165], ["N", 0.8333, 1.0, 0.1165], ["N", 0.6667, 0.1667, 0.1165], ["N", 0.8333, 0.5, 0.1165], ["N", 0.0, 0.8333, 0.1165], ["N", 1.0, 0.3333, 0.1165], ["Ga", 0.1667, 0.6667, 0.1556], ["Ga", 0.3333, 1.0, 0.1556], ["Ga", 0.1667, 0.1667, 0.1556], ["Ga", 0.3333, 0.5, 0.1556], ["Ga", 0.5, 0.8333, 0.1556], ["Ga", 0.5, 0.3333, 0.1556], ["Ga", 0.6667, 0.6667, 0.1556], ["Ga", 0.8333, 1.0, 0.1556], ["Ga", 0.6667, 0.1667, 0.1556], ["Ga", 0.8333, 0.5, 0.1556], ["Ga", 0.0, 0.8333, 0.1556], ["Ga", 1.0, 0.3333, 0.1556], ["N", 0.0, 0.5, 0.1684], ["N", 0.1667, 0.8333, 0.1684], ["N", 0.0, 0.0, 0.1684], ["N", 0.1667, 0.3333, 0.1684], ["N", 0.3333, 0.6667, 0.1684], ["N", 0.3333, 0.1667, 0.1684], ["N", 0.5, 0.5, 0.1684], ["N", 0.6667, 0.8333, 0.1684], ["N", 0.5, 0.0, 0.1684], ["N", 0.6667, 0.3333, 0.1684], ["N", 0.8333, 0.6667, 0.1684], ["N", 0.8333, 0.1667, 0.1684], ["Ga", 0.0, 0.5, 0.2075], ["Ga", 0.1667, 0.8333, 0.2075], ["Ga", 0.0, 0.0, 0.2075], ["Ga", 0.1667, 0.3333, 0.2075], ["Ga", 0.3333, 0.6667, 0.2075], ["Ga", 0.3333, 0.1667, 0.2075], ["Ga", 0.5, 0.5, 0.2075], ["Ga", 0.6667, 0.8333, 0.2075], ["Ga", 0.5, 0.0, 0.2075], ["Ga", 0.6667, 0.3333, 0.2075], ["Ga", 0.8333, 0.6667, 0.2075], ["Ga", 0.8333, 0.1667, 0.2075], ["N", 0.1667, 0.6667, 0.2202], ["N", 0.3333, 1.0, 0.2202], ["N", 0.1667, 0.1667, 0.2202], ["N", 0.3333, 0.5, 0.2202], ["N", 0.5, 0.8333, 0.2202], ["N", 0.5, 0.3333, 0.2202], ["N", 0.6667, 0.6667, 0.2202], ["N", 0.8333, 1.0, 0.2202], ["N", 0.6667, 0.1667, 0.2202], ["N", 0.8333, 0.5, 0.2202], ["N", 0.0, 0.8333, 0.2202], ["N", 1.0, 0.3333, 0.2202], ["H", 0.3333, 1.0, 0.2406], ["H", 0.1667, 0.1667, 0.2406], ["H", 0.3333, 0.5, 0.2406], ["H", 0.5, 0.8333, 0.2406], ["H", 0.6667, 0.6667, 0.2406], ["H", 0.6667, 0.1667, 0.2406], ["H", 0.8333, 0.5, 0.2406], ["H", 0.0, 0.8333, 0.2406], ["H", 1.0, 0.3333, 0.2406], ["N", 0.9481, 0.9355, 0.6001], ["O", 0.8999, 0.7047, 0.763], ["O", 0.5926, 0.2203, 0.8988], ["O", 0.3809, 0.6366, 0.7653], ["O", 0.8293, 0.541, 0.6809], ["O", 0.0726, 0.276, 0.7238], ["O", 0.6219, 0.845, 0.7448], ["O", 0.8754, 0.1444, 0.9624], ["O", 0.9957, 0.827, 0.918], ["Si", 0.0849, 0.2338, 0.8183], ["Ba", 0.6318, 0.4635, 0.9326], ["O", 0.464, 0.9994, 0.5961], ["Si", 0.7132, 0.2967, 0.7574], ["O", 0.8534, 0.5561, 0.9021], ["O", 0.7827, 0.2241, 0.7745], ["Ba", 0.8543, 0.3157, 0.9252], ["O", 0.0383, 0.8448, 0.645], ["Ba", 0.3261, 0.2143, 0.7741], ["Si", 0.317, 0.498, 0.6069], ["O", 0.3104, 0.6354, 0.5969], ["N", 0.1834, 0.8862, 0.598], ["O", 0.3167, 0.2656, 0.7163], ["Ba", 0.3421, 0.6075, 0.8211], ["Si", 0.1933, 0.2884, 0.7036], ["Ba", 0.2024, 0.0017, 0.6861], ["O", 0.4522, 0.4932, 0.9656], ["N", 0.7271, 0.4415, 0.6305], ["O", 0.7454, 0.6408, 0.8057], ["O", 0.5706, 0.6463, 0.8422], ["Ba", 0.2873, 0.0988, 0.9127], ["O", 0.4975, 0.3101, 0.819], ["Ba", 0.4134, 0.9149, 0.7565], ["O", 0.2871, 0.0678, 0.8288], ["Si", 0.0286, 0.8484, 0.613], ["Si", 0.3684, 0.5637, 0.6698], ["O", 0.6428, 0.2719, 0.6707], ["O", 0.8195, 0.3789, 0.7327], ["O", 0.0241, 0.5845, 0.8134], ["Ba", 0.0312, 0.4942, 0.7024], ["N", 0.1589, 0.2977, 0.9624], ["O", 0.3008, 0.4807, 0.6394], ["O", 0.9221, 0.3918, 0.6556], ["Ba", 0.8877, 0.0587, 0.7509], ["O", 0.0504, 0.3659, 0.8117], ["O", 0.7077, 0.3309, 0.9629], ["Si", 0.0432, 0.8092, 0.7439], ["O", 0.395, 0.9447, 0.8987], ["O", 0.8507, 0.7026, 0.963], ["O", 0.1549, 0.936, 0.7629], ["Ba", 0.4869, 0.7828, 0.9204], ["O", 0.4545, 0.4945, 0.5975], ["Ba", 0.0301, 0.8418, 0.8167], ["O", 0.8106, 0.8868, 0.827], ["O", 0.5156, 0.5692, 0.6736], ["Si", 0.5494, 0.7103, 0.7639], ["O", 0.6543, 0.0147, 0.8897], ["Si", 0.8664, 0.7077, 0.8979], ["Si", 0.7708, 0.5768, 0.6121], ["Ba", 0.4599, 0.3307, 0.6407], ["O", 0.8253, 0.1761, 0.5999], ["O", 0.3669, 0.2593, 0.8679], ["O", 0.1151, 0.7181, 0.7345], ["O", 0.3613, 0.041, 0.6404], ["Si", 0.784, 0.4114, 0.6596], ["O", 0.7236, 0.7083, 0.9047], ["Ba", 0.6694, 0.4392, 0.855], ["O", 0.3576, 0.2196, 0.9623], ["O", 0.5139, 0.0737, 0.8528], ["O", 0.327, 0.7197, 0.9661], ["O", 0.6194, 0.6043, 0.7583], ["Ba", 0.7397, 0.1142, 0.822], ["O", 0.2055, 0.653, 0.9212], ["Ba", 0.7929, 0.757, 0.6786], ["Si", 0.7445, 0.5937, 0.7748], ["Si", 0.3544, 0.2445, 0.8359], ["O", 0.0343, 0.1361, 0.7917], ["O", 0.9978, 0.1667, 0.8455], ["O", 0.7901, 0.9423, 0.643], ["Si", 0.3902, 0.9946, 0.8296], ["O", 0.3425, 0.694, 0.6685], ["Ba", 0.8543, 0.9693, 0.879], ["O", 0.1767, 0.3584, 0.5961], ["Ba", 0.6321, 0.065, 0.6365], ["O", 0.4706, 0.014, 0.8017], ["Ba", 0.0467, 0.4918, 0.7688], ["N", 0.0175, 0.9933, 0.9612], ["O", 0.9368, 0.6781, 0.6021], ["Ba", 0.1594, 0.6692, 0.6353], ["N", 0.2587, 0.3102, 0.8221], ["Si", 0.5422, 0.0676, 0.8859], ["O", 0.739, 0.6989, 0.6235], ["O", 0.6616, 0.8531, 0.5959], ["Ba", 0.1918, 0.3479, 0.8824], ["Ba", 0.5971, 0.3981, 0.7119], ["O", 0.1339, 0.1817, 0.6778], ["O", 0.2866, 0.8323, 0.8357], ["Ba", 0.1474, 0.7306, 0.879], ["Si", 0.3238, 0.3459, 0.9526], ["O", 0.2533, 0.449, 0.6907], ["Si", 0.6821, 0.7377, 0.8201], ["N", 0.1385, 0.8106, 0.9603], ["N", 0.0156, 0.1575, 0.9151], ["O", 0.123, 0.5124, 0.856], ["Si", 0.0034, 0.4572, 0.833], ["O", 0.9885, 0.8638, 0.7188], ["O", 0.5983, 0.7638, 0.7951], ["O", 0.3594, 0.1711, 0.5961], ["O", 0.3575, 0.3643, 0.9212], ["O", 0.0444, 0.5271, 0.9633], ["Si", 0.1727, 0.6749, 0.9516], ["Si", 0.7827, 0.864, 0.6154], ["Si", 0.016, 0.1438, 0.9482], ["O", 0.5523, 0.1999, 0.7474], ["O", 0.8462, 0.3592, 0.8429], ["O", 0.9306, 0.7667, 0.8683], ["Si", 0.3398, 0.0242, 0.6086], ["Ba", 0.0082, 0.2148, 0.6359], ["O", 0.6969, 0.5168, 0.5826], ["Si", 0.9981, 0.8342, 0.951], ["O", 0.7149, 0.4357, 0.7729]]}, "structure_after_r2scan": {"lattice_angstrom": [[9.567, 5.524, 0.0], [-9.567, 5.524, 0.0], [0.0, 0.0, 50.077]], "sites_fractional": [["Ga", 0.0029, 0.5, 0.5529], ["Ga", 0.1679, 0.8405, 0.5602], ["Ga", 0.9883, 0.9915, 0.5629], ["Ga", 0.1667, 0.3326, 0.5593], ["Ga", 0.3332, 0.6659, 0.5606], ["Ga", 0.332, 0.1671, 0.5599], ["Ga", 0.5055, 0.5018, 0.5625], ["Ga", 0.6652, 0.8385, 0.56], ["Ga", 0.4973, 0.0031, 0.5599], ["Ga", 0.6655, 0.3463, 0.559], ["Ga", 0.8344, 0.6625, 0.5589], ["Ga", 0.83, 0.1685, 0.5644], ["N", 0.1686, 0.6713, 0.548], ["N", 0.3326, 0.0024, 0.5461], ["N", 0.1598, 0.1605, 0.5491], ["N", 0.3349, 0.5012, 0.5471], ["N", 0.4965, 0.8347, 0.5479], ["N", 0.4945, 0.334, 0.5468], ["N", 0.6684, 0.6713, 0.5482], ["N", 0.8324, 0.0054, 0.5479], ["N", 0.6657, 0.1744, 0.5492], ["N", 0.8382, 0.5007, 0.5452], ["N", 0.9985, 0.833, 0.547], ["N", 0.9988, 0.3311, 0.5474], ["Ga", 0.1693, 0.6697, 0.5079], ["Ga", 0.3336, 0.0008, 0.508], ["Ga", 0.1652, 0.1645, 0.5093], ["Ga", 0.3343, 0.5003, 0.5087], ["Ga", 0.4998, 0.8336, 0.5087], ["Ga", 0.4983, 0.3335, 0.5083], ["Ga", 0.6659, 0.6671, 0.509], ["Ga", 0.834, 0.0011, 0.5093], ["Ga", 0.6671, 0.1677, 0.5094], ["Ga", 0.8326, 0.5002, 0.5067], ["Ga", 0.0001, 0.8343, 0.5085], ["Ga", 0.9992, 0.3302, 0.508], ["N", 0.0, 0.5, 0.4956], ["N", 0.1667, 0.8333, 0.4956], ["N", 0.0, 0.0, 0.4956], ["N", 0.1667, 0.3333, 0.4956], ["N", 0.3333, 0.6667, 0.4956], ["N", 0.3333, 0.1667, 0.4956], ["N", 0.5, 0.5, 0.4956], ["N", 0.6667, 0.8333, 0.4956], ["N", 0.5, 0.0, 0.4956], ["N", 0.6667, 0.3333, 0.4956], ["N", 0.8333, 0.6667, 0.4956], ["N", 0.8333, 0.1667, 0.4956], ["Ga", 0.0, 0.5, 0.4566], ["Ga", 0.1667, 0.8333, 0.4566], ["Ga", 0.0, 0.0, 0.4566], ["Ga", 0.1667, 0.3333, 0.4566], ["Ga", 0.3333, 0.6667, 0.4566], ["Ga", 0.3333, 0.1667, 0.4566], ["Ga", 0.5, 0.5, 0.4566], ["Ga", 0.6667, 0.8333, 0.4566], ["Ga", 0.5, 0.0, 0.4566], ["Ga", 0.6667, 0.3333, 0.4566], ["Ga", 0.8333, 0.6667, 0.4566], ["Ga", 0.8333, 0.1667, 0.4566], ["N", 0.1667, 0.6667, 0.4438], ["N", 0.3333, 1.0, 0.4438], ["N", 0.1667, 0.1667, 0.4438], ["N", 0.3333, 0.5, 0.4438], ["N", 0.5, 0.8333, 0.4438], ["N", 0.5, 0.3333, 0.4438], ["N", 0.6667, 0.6667, 0.4438], ["N", 0.8333, 1.0, 0.4438], ["N", 0.6667, 0.1667, 0.4438], ["N", 0.8333, 0.5, 0.4438], ["N", 0.0, 0.8333, 0.4438], ["N", 1.0, 0.3333, 0.4438], ["Ga", 0.1667, 0.6667, 0.4047], ["Ga", 0.3333, 1.0, 0.4047], ["Ga", 0.1667, 0.1667, 0.4047], ["Ga", 0.3333, 0.5, 0.4047], ["Ga", 0.5, 0.8333, 0.4047], ["Ga", 0.5, 0.3333, 0.4047], ["Ga", 0.6667, 0.6667, 0.4047], ["Ga", 0.8333, 1.0, 0.4047], ["Ga", 0.6667, 0.1667, 0.4047], ["Ga", 0.8333, 0.5, 0.4047], ["Ga", 0.0, 0.8333, 0.4047], ["Ga", 1.0, 0.3333, 0.4047], ["N", 0.0, 0.5, 0.3919], ["N", 0.1667, 0.8333, 0.3919], ["N", 0.0, 0.0, 0.3919], ["N", 0.1667, 0.3333, 0.3919], ["N", 0.3333, 0.6667, 0.3919], ["N", 0.3333, 0.1667, 0.3919], ["N", 0.5, 0.5, 0.3919], ["N", 0.6667, 0.8333, 0.3919], ["N", 0.5, 0.0, 0.3919], ["N", 0.6667, 0.3333, 0.3919], ["N", 0.8333, 0.6667, 0.3919], ["N", 0.8333, 0.1667, 0.3919], ["Ga", 0.0, 0.5, 0.3528], ["Ga", 0.1667, 0.8333, 0.3528], ["Ga", 0.0, 0.0, 0.3528], ["Ga", 0.1667, 0.3333, 0.3528], ["Ga", 0.3333, 0.6667, 0.3528], ["Ga", 0.3333, 0.1667, 0.3528], ["Ga", 0.5, 0.5, 0.3528], ["Ga", 0.6667, 0.8333, 0.3528], ["Ga", 0.5, 0.0, 0.3528], ["Ga", 0.6667, 0.3333, 0.3528], ["Ga", 0.8333, 0.6667, 0.3528], ["Ga", 0.8333, 0.1667, 0.3528], ["N", 0.1667, 0.6667, 0.3401], ["N", 0.3333, 1.0, 0.3401], ["N", 0.1667, 0.1667, 0.3401], ["N", 0.3333, 0.5, 0.3401], ["N", 0.5, 0.8333, 0.3401], ["N", 0.5, 0.3333, 0.3401], ["N", 0.6667, 0.6667, 0.3401], ["N", 0.8333, 1.0, 0.3401], ["N", 0.6667, 0.1667, 0.3401], ["N", 0.8333, 0.5, 0.3401], ["N", 0.0, 0.8333, 0.3401], ["N", 1.0, 0.3333, 0.3401], ["H", 0.3333, 1.0, 0.3197], ["H", 0.1667, 0.1667, 0.3197], ["H", 0.3333, 0.5, 0.3197], ["H", 0.5, 0.8333, 0.3197], ["H", 0.6667, 0.6667, 0.3197], ["H", 0.6667, 0.1667, 0.3197], ["H", 0.8333, 0.5, 0.3197], ["H", 0.0, 0.8333, 0.3197], ["H", 1.0, 0.3333, 0.3197], ["Ga", 0.0017, 0.5007, 0.9992], ["Ga", 0.1635, 0.8291, 0.9981], ["Ga", 0.0073, 0.9981, 0.9988], ["Ga", 0.1619, 0.3289, 0.9989], ["Ga", 0.3279, 0.665, 0.0], ["Ga", 0.3356, 0.1715, 0.9989], ["Ga", 0.4931, 0.4955, 0.0008], ["Ga", 0.6726, 0.8339, 0.0068], ["Ga", 0.5017, 0.0012, 0.0058], ["Ga", 0.6729, 0.3322, 0.997], ["Ga", 0.8374, 0.6673, 0.9995], ["Ga", 0.8403, 0.1656, 0.9977], ["N", 0.1666, 0.6684, 0.0139], ["N", 0.3332, 0.0002, 0.0113], ["N", 0.1689, 0.165, 0.0136], ["N", 0.3285, 0.5, 0.0131], ["N", 0.502, 0.8321, 0.0126], ["N", 0.506, 0.3341, 0.0125], ["N", 0.6651, 0.6625, 0.0123], ["N", 0.8388, 0.9996, 0.0132], ["N", 0.6723, 0.1638, 0.0122], ["N", 0.8351, 0.5006, 0.0122], ["N", 0.0016, 0.8322, 0.0136], ["N", 0.9986, 0.3328, 0.0125], ["Ga", 0.1654, 0.6667, 0.0518], ["Ga", 0.3303, 1.0, 0.0516], ["Ga", 0.1669, 0.1666, 0.0516], ["Ga", 0.3313, 0.4991, 0.0516], ["Ga", 0.4985, 0.8317, 0.053], ["Ga", 0.5012, 0.3328, 0.0511], ["Ga", 0.6668, 0.6637, 0.0522], ["Ga", 0.837, 0.0028, 0.0522], ["Ga", 0.67, 0.169, 0.0517], ["Ga", 0.8341, 0.5001, 0.051], ["Ga", 0.0004, 0.8336, 0.0516], ["Ga", 0.0007, 0.3341, 0.0511], ["N", 0.0, 0.5, 0.0646], ["N", 0.1667, 0.8333, 0.0646], ["N", 0.0, 0.0, 0.0646], ["N", 0.1667, 0.3333, 0.0646], ["N", 0.3333, 0.6667, 0.0646], ["N", 0.3333, 0.1667, 0.0646], ["N", 0.5, 0.5, 0.0646], ["N", 0.6667, 0.8333, 0.0646], ["N", 0.5, 0.0, 0.0646], ["N", 0.6667, 0.3333, 0.0646], ["N", 0.8333, 0.6667, 0.0646], ["N", 0.8333, 0.1667, 0.0646], ["Ga", 0.0, 0.5, 0.1037], ["Ga", 0.1667, 0.8333, 0.1037], ["Ga", 0.0, 0.0, 0.1037], ["Ga", 0.1667, 0.3333, 0.1037], ["Ga", 0.3333, 0.6667, 0.1037], ["Ga", 0.3333, 0.1667, 0.1037], ["Ga", 0.5, 0.5, 0.1037], ["Ga", 0.6667, 0.8333, 0.1037], ["Ga", 0.5, 0.0, 0.1037], ["Ga", 0.6667, 0.3333, 0.1037], ["Ga", 0.8333, 0.6667, 0.1037], ["Ga", 0.8333, 0.1667, 0.1037], ["N", 0.1667, 0.6667, 0.1165], ["N", 0.3333, 1.0, 0.1165], ["N", 0.1667, 0.1667, 0.1165], ["N", 0.3333, 0.5, 0.1165], ["N", 0.5, 0.8333, 0.1165], ["N", 0.5, 0.3333, 0.1165], ["N", 0.6667, 0.6667, 0.1165], ["N", 0.8333, 1.0, 0.1165], ["N", 0.6667, 0.1667, 0.1165], ["N", 0.8333, 0.5, 0.1165], ["N", 0.0, 0.8333, 0.1165], ["N", 1.0, 0.3333, 0.1165], ["Ga", 0.1667, 0.6667, 0.1556], ["Ga", 0.3333, 1.0, 0.1556], ["Ga", 0.1667, 0.1667, 0.1556], ["Ga", 0.3333, 0.5, 0.1556], ["Ga", 0.5, 0.8333, 0.1556], ["Ga", 0.5, 0.3333, 0.1556], ["Ga", 0.6667, 0.6667, 0.1556], ["Ga", 0.8333, 1.0, 0.1556], ["Ga", 0.6667, 0.1667, 0.1556], ["Ga", 0.8333, 0.5, 0.1556], ["Ga", 0.0, 0.8333, 0.1556], ["Ga", 1.0, 0.3333, 0.1556], ["N", 0.0, 0.5, 0.1684], ["N", 0.1667, 0.8333, 0.1684], ["N", 0.0, 0.0, 0.1684], ["N", 0.1667, 0.3333, 0.1684], ["N", 0.3333, 0.6667, 0.1684], ["N", 0.3333, 0.1667, 0.1684], ["N", 0.5, 0.5, 0.1684], ["N", 0.6667, 0.8333, 0.1684], ["N", 0.5, 0.0, 0.1684], ["N", 0.6667, 0.3333, 0.1684], ["N", 0.8333, 0.6667, 0.1684], ["N", 0.8333, 0.1667, 0.1684], ["Ga", 0.0, 0.5, 0.2075], ["Ga", 0.1667, 0.8333, 0.2075], ["Ga", 0.0, 0.0, 0.2075], ["Ga", 0.1667, 0.3333, 0.2075], ["Ga", 0.3333, 0.6667, 0.2075], ["Ga", 0.3333, 0.1667, 0.2075], ["Ga", 0.5, 0.5, 0.2075], ["Ga", 0.6667, 0.8333, 0.2075], ["Ga", 0.5, 0.0, 0.2075], ["Ga", 0.6667, 0.3333, 0.2075], ["Ga", 0.8333, 0.6667, 0.2075], ["Ga", 0.8333, 0.1667, 0.2075], ["N", 0.1667, 0.6667, 0.2202], ["N", 0.3333, 1.0, 0.2202], ["N", 0.1667, 0.1667, 0.2202], ["N", 0.3333, 0.5, 0.2202], ["N", 0.5, 0.8333, 0.2202], ["N", 0.5, 0.3333, 0.2202], ["N", 0.6667, 0.6667, 0.2202], ["N", 0.8333, 1.0, 0.2202], ["N", 0.6667, 0.1667, 0.2202], ["N", 0.8333, 0.5, 0.2202], ["N", 0.0, 0.8333, 0.2202], ["N", 1.0, 0.3333, 0.2202], ["H", 0.3333, 1.0, 0.2406], ["H", 0.1667, 0.1667, 0.2406], ["H", 0.3333, 0.5, 0.2406], ["H", 0.5, 0.8333, 0.2406], ["H", 0.6667, 0.6667, 0.2406], ["H", 0.6667, 0.1667, 0.2406], ["H", 0.8333, 0.5, 0.2406], ["H", 0.0, 0.8333, 0.2406], ["H", 1.0, 0.3333, 0.2406], ["N", 0.9488, 0.9328, 0.6002], ["O", 0.8901, 0.6742, 0.7637], ["O", 0.5828, 0.1965, 0.8971], ["O", 0.3729, 0.6111, 0.7636], ["O", 0.8354, 0.5236, 0.685], ["O", 0.0546, 0.2165, 0.7157], ["O", 0.6191, 0.8215, 0.7457], ["O", 0.8747, 0.142, 0.963], ["O", 0.988, 0.8151, 0.9181], ["Si", 0.0755, 0.1997, 0.8179], ["Ba", 0.6273, 0.4462, 0.9305], ["O", 0.4655, 0.9971, 0.5961], ["Si", 0.7015, 0.2641, 0.7577], ["O", 0.8534, 0.5432, 0.9004], ["O", 0.7732, 0.1988, 0.776], ["Ba", 0.8492, 0.2957, 0.9213], ["O", 0.0251, 0.8146, 0.6433], ["Ba", 0.328, 0.1766, 0.7742], ["Si", 0.3108, 0.491, 0.6073], ["O", 0.3017, 0.6276, 0.5974], ["N", 0.1812, 0.875, 0.5979], ["O", 0.3122, 0.2298, 0.7151], ["Ba", 0.3231, 0.5637, 0.8192], ["Si", 0.1964, 0.2544, 0.6997], ["Ba", 0.2041, 0.9722, 0.6861], ["O", 0.4523, 0.483, 0.965], ["N", 0.7499, 0.4552, 0.6333], ["O", 0.735, 0.6163, 0.8062], ["O", 0.5434, 0.599, 0.842], ["Ba", 0.2813, 0.0761, 0.9135], ["O", 0.4918, 0.2809, 0.8186], ["Ba", 0.3947, 0.8727, 0.7559], ["O", 0.2808, 0.0358, 0.8281], ["Si", 0.0255, 0.839, 0.6116], ["Si", 0.357, 0.5462, 0.6703], ["O", 0.6389, 0.2643, 0.6703], ["O", 0.8092, 0.346, 0.7334], ["O", 0.9713, 0.5276, 0.8225], ["Ba", 0.0333, 0.4604, 0.7063], ["N", 0.1589, 0.2918, 0.9623], ["O", 0.2914, 0.4701, 0.6395], ["O", 0.9191, 0.3714, 0.6578], ["Ba", 0.8806, 0.0377, 0.7491], ["O", 0.0351, 0.3309, 0.814], ["O", 0.7026, 0.3193, 0.9626], ["Si", 0.033, 0.7827, 0.7444], ["O", 0.3782, 0.9236, 0.8966], ["O", 0.846, 0.6967, 0.9633], ["O", 0.1404, 0.9081, 0.7639], ["Ba", 0.464, 0.752, 0.9168], ["O", 0.4502, 0.4912, 0.5981], ["Ba", 0.0076, 0.8581, 0.8178], ["O", 0.7763, 0.8503, 0.8301], ["O", 0.5106, 0.5652, 0.6725], ["Si", 0.5407, 0.6834, 0.7638], ["O", 0.6349, 0.9836, 0.8909], ["Si", 0.8637, 0.6941, 0.8971], ["Si", 0.7653, 0.569, 0.6118], ["Ba", 0.4577, 0.3217, 0.6413], ["O", 0.8312, 0.1806, 0.5998], ["O", 0.3557, 0.224, 0.8672], ["O", 0.1062, 0.6905, 0.7364], ["O", 0.3598, 0.0305, 0.6405], ["Si", 0.7884, 0.403, 0.662], ["O", 0.7186, 0.6887, 0.9043], ["Ba", 0.6738, 0.4036, 0.8533], ["O", 0.3546, 0.2088, 0.9627], ["O", 0.5081, 0.0432, 0.8511], ["O", 0.3226, 0.7135, 0.9651], ["O", 0.6101, 0.5766, 0.7585], ["Ba", 0.7282, 0.068, 0.8213], ["O", 0.1933, 0.6481, 0.9204], ["Ba", 0.7897, 0.7332, 0.6778], ["Si", 0.7334, 0.5667, 0.7755], ["Si", 0.3473, 0.2133, 0.8351], ["O", 0.0118, 0.097, 0.792], ["O", 0.9971, 0.1212, 0.8451], ["O", 0.7905, 0.935, 0.6435], ["Si", 0.3847, 0.9637, 0.8275], ["O", 0.3114, 0.6633, 0.6716], ["Ba", 0.8445, 0.9532, 0.8818], ["O", 0.1726, 0.3509, 0.5961], ["Ba", 0.6388, 0.0675, 0.6361], ["O", 0.4647, 0.9943, 0.7993], ["Ba", 0.0021, 0.4832, 0.7758], ["N", 0.0129, 0.9872, 0.9611], ["O", 0.9223, 0.6744, 0.5966], ["Ba", 0.1284, 0.6328, 0.6369], ["N", 0.2494, 0.2741, 0.8201], ["Si", 0.5293, 0.0424, 0.8845], ["O", 0.7334, 0.6927, 0.6218], ["O", 0.6638, 0.857, 0.5962], ["Ba", 0.1903, 0.317, 0.8815], ["Ba", 0.5927, 0.3775, 0.7138], ["O", 0.1708, 0.1691, 0.6711], ["O", 0.2903, 0.7986, 0.8326], ["Ba", 0.1371, 0.7083, 0.8748], ["Si", 0.3221, 0.3348, 0.9523], ["O", 0.253, 0.4201, 0.6906], ["Si", 0.6578, 0.6992, 0.8212], ["N", 0.1345, 0.8064, 0.9604], ["N", 0.0056, 0.1519, 0.9153], ["O", 0.1206, 0.4797, 0.8582], ["Si", 0.9856, 0.4069, 0.8386], ["O", 0.9809, 0.8367, 0.7189], ["O", 0.5803, 0.7284, 0.7956], ["O", 0.3528, 0.1606, 0.5967], ["O", 0.3553, 0.349, 0.921], ["O", 0.0421, 0.523, 0.9635], ["Si", 0.1668, 0.6704, 0.9509], ["Si", 0.7825, 0.8604, 0.6154], ["Si", 0.0125, 0.1391, 0.948], ["O", 0.5425, 0.1702, 0.7473], ["O", 0.8406, 0.2938, 0.8518], ["O", 0.9313, 0.7618, 0.8682], ["Si", 0.3369, 0.0138, 0.6088], ["Ba", 0.0118, 0.2022, 0.6368], ["O", 0.6785, 0.4884, 0.5846], ["Si", 0.9925, 0.8273, 0.9509], ["O", 0.7069, 0.4087, 0.7733]]}, "definitions": "The barrier for holes is the channel's valence edge less the insulator's, and that for electrons is the insulator's conduction edge less the channel's. By our own rule, the glass's valence edge passes over one filled level for every 20 anions, which in oxides usually puts it 0.2 to 0.7 eV under the highest, and with nitrogen can put it further. Its conduction edge passes over up to as many empty levels that are spread over fewer than ten atoms.", "run_times": ["r²SCAN and HSE06 on the channel's crystal (4 atoms): 11 s on 16 vCPUs (Intel Xeon).", "melt, quench and vibrations of the glass with PET-MAD, 6 runs (102 atoms): 1,307 to 1,697 s each on 4 vCPUs (AMD EPYC).", "r²SCAN relaxation of the glass in the DFT code, 6 runs (102 atoms): 195 to 742 s each on 16 vCPUs (Intel Xeon).", "levels of the glass in the DFT code, once with HSE06 and twice with dielectric-dependent PBE0, 6 runs (102 atoms): 338 to 494 s each on 16 vCPUs (Intel Xeon).", "melt and quench of the insulator on the channel with PET-MAD, 10 runs (288 atoms): 1,045 to 1,647 s each on 16 vCPUs (AMD EPYC).", "r²SCAN relaxation of the stack in the DFT code, 10 runs (378 atoms): 562 to 1,182 s each on 16 vCPUs (AMD EPYC, Intel Xeon)."]}